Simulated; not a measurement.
{"formula": "MoNiRh2", "space_group": "Pmmn", "property": "orbital make-up of the electronic states", "method": {"name": "r²SCAN, with Löwdin's projections of the states", "program": "our DFT code", "known_error": "In our tests on 61 crystals, our DFT code and VASP agreed within 0.05 eV on a centre and 1 point on a share nine times in ten, but another choice of orbitals often changes a share by 10 to 60% of itself, and typically moves a centre by 0.1 eV, or by 0.3 for an early metal's d and 0.7 for a metal's p."}, "notes": ["Our DFT code projects the states on free atoms' orbitals, made orthogonal by Löwdin's method, and our own script averages over energy, so counts and shares are approximate.", "A shell's centre is the mean energy of the middle 80% of its filled states, over all its element's atoms, and its marks are the means around their 10% and 90% points. Its count includes its share of the bonds, so a formally empty shell has one too.", "Energies are from the Fermi level, and states are counted down to −12 eV, or −17 for Mo 4d. A shell may have gaps between its marks, so its centre is a mean and needn't be a level. Weight in a distant band can pull a mark far out, and the centre too.", "Densities of states are of both spins, and are converged to about 5%, except beside narrow peaks and in dips. Those at the Fermi level are averaged over about 0.1 eV, so beside a steep edge they take in its tail.", "The rest of the states lies in shells that aren't named, such as most elements' outer s, or in no orbital, as between the atoms. Most metals' empty p shells aren't projected on, so their neighbours' counts and shares take in part of that weight."], "structure": {"origin_choice": 2, "cell": {"a": 4.242, "b": 5.397, "c": 4.642}, "sites": [["Mo", "2a", 0.25, 0.25, 0.1603], ["Ni", "2b", 0.25, 0.75, 0.1663], ["Rh", "4e", 0.25, 0.0029, 0.6784]], "relaxed_in": "r²SCAN", "starting_structure": "a calculated one from the Alexandria database"}, "values": {"filled_shells": {"Mo 4d": {"electrons_per_atom": 5.1, "centre_eV": -3.25, "lower_mark_eV": -5.6, "upper_mark_eV": -0.9}, "Ni 3d": {"electrons_per_atom": 8.8, "centre_eV": -1.99, "lower_mark_eV": -4.1, "upper_mark_eV": -0.6}, "Rh 4d": {"electrons_per_atom": 8.2, "centre_eV": -3.27, "lower_mark_eV": -5.4, "upper_mark_eV": -0.9}}, "states_at_the_fermi_level_per_eV_per_atom": 0.71, "mean_states_per_eV_per_atom_in_ranges_from_the_fermi_level": {"−1.5 to 0 eV": 1.22, "−0.3 to 0 eV": 0.88, "0 to 0.3 eV": 0.73, "0 to 1.5 eV": 0.86}, "shares_at_the_fermi_level_percent": {"Rh 4d": 41, "Ni 3d": 31, "Mo 4d": 20, "the rest": 8}, "states_at_the_fermi_level_per_eV_per_atom_of_its_element": {"Mo 4d": 0.58, "Ni 3d": 0.88, "Rh 4d": 0.58}}, "ground_state": {"method": "r²SCAN", "program": "our DFT code", "energy_above_hull_meV_per_atom": 0, "magnetic_order": "none"}, "notes_on_the_results": {"notes": ["Within 1.5 eV of the Fermi level the density of states, per eV and atom and averaged over about 0.1 eV, is highest (1.79) at −1.25 eV. Within 1.5 eV of the Fermi level it is lowest (0.54) at +0.45 eV."]}, "run_times": {"this_property": ["Our DFT code, r²SCAN single point with density of states (8 atoms, 504 k-points, 2,688-point k-mesh for the density of states): 26 s on 16 vCPUs (AMD EPYC)."]}}